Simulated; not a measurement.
{"formula": "Sc5Sb4As", "space_group": "I4/mmm", "property": "plasma frequency and Fermi velocity", "method": {"name": "r²SCAN", "program": "The DFT code and BoltzTraP2 26.3.1", "known_error": "In our tests on 28 metals, its plasma frequencies missed the measured ones by 13% in the median and were mostly too high, most of all in the magnets Fe and FeSn, at 1.7 and 2.6 times the measured."}, "notes": ["BoltzTraP2 interpolated the bands from 3927 irreducible k-points. The sums over the Fermi surface are at 300 K, without spin–orbit coupling. The plasma frequency is Drude's, unscreened. All electrons are taken to have one mean free path λ, which isn't calculated. Correlations that make electrons heavier are left out."], "values": {"plasma_frequency_eV": 2.17, "rms_fermi_velocity_1e5_m_per_s": 5.64, "resistivity_times_mean_free_path_1e-16_ohm_m2": 61.0, "lowest_plasma_frequency_eV": 2.15, "highest_plasma_frequency_eV": 2.23, "resistivity_times_mean_free_path_along_best_axis_1e-16_ohm_m2": 57.2, "resistivity_times_mean_free_path_along_worst_axis_1e-16_ohm_m2": 63.1}, "structure": {"cell": {"a": 4.11, "c": 28.991}, "sites": [["Sc", "2a", 0, 0, 0], ["Sc", "4e", 0, 0, 0.2006], ["Sc", "4e", 0, 0, 0.4063], ["Sb", "4e", 0, 0, 0.0993], ["Sb", "4e", 0, 0, 0.3023], ["As", "2b", 0, 0, 0.5]], "relaxed_in": "r²SCAN", "starting_structure": "a calculated one from the Alexandria database"}, "ground_state": {"method": "r²SCAN", "program": "dft", "energy_above_hull_meV_per_atom": 26, "magnetic_order": "none"}, "notes_on_the_results": {"notes": ["The plasma frequency is 2.15 eV in the ab plane and 2.23 along c, with a root mean square of 2.17. On their own k-mesh, these sums have 0.14 states per eV and atom at the Fermi level.", "The resistivity times λ is 63.1 × 10⁻¹⁶ Ω m² in the ab plane and 57.2 along c, with a harmonic mean of 61.0."]}, "run_times": {"this_property": ["r²SCAN single point with band energies (10 atoms, 200 k-points, bands at 40 k-points): 20 s on 4 vCPUs (AMD EPYC).", "r²SCAN single point with band energies, 11 runs (10 atoms, 200 k-points): from 9 s (bands at 106 k-points) to 57 s (bands at 1,964 k-points) on 16 vCPUs (AMD EPYC), summing to 4.6 min.", "BoltzTraP2, band interpolation and Boltzmann transport, 5 runs (10 atoms, 8 bands): from 4 s (40 irreducible k-points) to 20 s (1,380 irreducible k-points) on 4 vCPUs, summing to 43 s.", "BoltzTraP2, band interpolation and Boltzmann transport (10 atoms, 8 bands, 3,927 irreducible k-points): 67 s on 32 vCPUs (Intel Xeon).", "Together these used 1.9 vCPU-hours."]}}